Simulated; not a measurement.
{"formula": "HgCrF6", "space_group": "R-3", "property": "a calculation that gave no result", "of": {"calculation": "the vibrations' shifts with pressure"}, "method": {"name": "the vibrations' shifts with pressure, for the crystal as relaxed in r²SCAN+U (U = 1 eV on Cr)", "program": "dft"}, "notes": ["The remaining notes are on the crystal's structure and ground state.", "In our tests on five chlorides and bromides, the gap in r²SCAN with a U was up to 1.5 eV too narrow. We have tested no fluoride, whose gap may be several eV too narrow.", "r²SCAN+U can choose the wrong magnetic order, or give one to a crystal that really has none."], "caution": "The crystal's structure or ground state is in some doubt; see the notes after the results.", "structure": {"cell": {"a": 5.124, "c": 14.273}, "sites": [["Hg", "3a", 0, 0, 0], ["Cr", "3b", 0, 0, 0.5], ["F", "18f", 0.0169, 0.2985, 0.4257]], "relaxed_in": "r²SCAN+U (U = 1 eV on Cr)", "starting_structure": "a measured one from the Crystallography Open Database"}, "ground_state": {"method": "r²SCAN+U", "program": "dft", "energy_above_hull_meV_per_atom": 0, "magnetic_order": "antiferromagnetic", "kind_of_order_is_decided_in_this_method": false}, "notes_on_the_results": {"notes": ["No shifts with pressure are given, since the cell has a strain that costs next to nothing.", "The remaining notes are on the crystal's structure and ground state.", "The magnetic order is undecided, since the lowest states are too close to rank with confidence.", "The gap depends on the order: in r²SCAN+U and on the same k-points, another state, with a net moment of 2.0 μB per formula unit, has a gap that is 0.13 eV narrower."]}, "run_times": {"this_calculation": ["r²SCAN+U relaxation in a fixed cell, 7 runs (16 atoms, 192 k-points, spin-polarised): from 54 s (2 steps) to 5.4 min (13 steps) on 16 vCPUs (AMD EPYC), summing to 21 min."]}}